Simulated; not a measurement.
{"series": "Ga adatoms on faces of Ni", "what_changes": "the face", "about": "These values are gathered from the members' own records, and the series may have further members that aren't given here. A pair of members is compared in the methods that have both. The methods disagree on it if two put it in opposite orders, each by more than any stated margin, and it's otherwise too close to tell if one is within that margin. Signs are counted likewise. A percentage is null where the mean size is within the margin. Agreement between methods doesn't show that they're right.", "quantities": [{"quantity": "barrier for hopping, in the easiest direction, in eV", "methods_and_checks": ["Plane-wave PAW in the DFT code. Sites and paths were searched on a learned potential that was corrected to each member's first method, and were converged in every semilocal one, while any hybrid's values are single points. A barrier for hopping is the highest saddle on the lowest route that was found from the adatom's lowest site to a copy of it, less that site's energy. On flat faces, mostly of metals, r²SCAN+rVV10's barriers have a median error of 26% against 87 measurements, which misses our mark of 20%."], "members": [{"member": "Ni(100)", "RPBE": 0.416, "r²SCAN+rVV10": 0.561}, {"member": "Ni(111)", "RPBE": 0.056, "r²SCAN+rVV10": 0.077}], "agreement": {"margin": 0.02, "r²SCAN+rVV10 against RPBE": {"on_each_member's_sign": {"agree": 2, "disagree": 0}, "on_each_pair's_order": {"agree": 1, "disagree": 0}, "mean_difference": 0.083, "mean_absolute_difference_as_percent_of_the_mean_size": 35.2, "mean_absolute_difference_in_changes_between_members_as_percent_of_their_mean_size": 34.4}}}, {"quantity": "adsorption energy, in eV", "methods_and_checks": ["Plane-wave PAW in the DFT code. Sites and paths were searched on a learned potential that was corrected to each member's first method, and were converged in every semilocal one, while any hybrid's values are single points. An adsorption energy is from the clean slab and the free atom, and is negative where the atom binds. Against 26 measured adsorption energies of metal atoms, nearly all on metals, r²SCAN+rVV10's median error is 26% (0.53 eV; always guessing the measured median gives 15%), and it binds too strongly in 21. That misses our mark of 10%."], "members": [{"member": "Ni(100)", "RPBE": -3.263, "r²SCAN+rVV10": -4.134}, {"member": "Ni(111)", "RPBE": -2.963, "r²SCAN+rVV10": -3.69}], "agreement": {"margin": 0.02, "r²SCAN+rVV10 against RPBE": {"on_each_member's_sign": {"agree": 2, "disagree": 0}, "on_each_pair's_order": {"agree": 1, "disagree": 0}, "mean_difference": -0.799, "mean_absolute_difference_as_percent_of_the_mean_size": 25.7, "mean_absolute_difference_in_changes_between_members_as_percent_of_their_mean_size": 48.0}}}]}